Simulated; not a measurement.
{"material": "amorphous SiO₂/largely crystalline HfO₂ with an oxide layer of 50% Ga and 50% In", "family": "dipole layers between amorphous silica and largely crystalline hafnia", "design": {"dopant": "Ga", "codopant": "In", "share": 50}, "added_cations_1e14_per_cm2": {"Ga": 3.63, "In": 3.63}, "method": "Learned potentials made this structure. NEP89 quenched the two films, and PET-MAD relaxed them, and then, with every mass set to 25 u, melted the middle of the stack at 5000 K, held it at 3200 K for 4.5 ps, cooled it to 1400 K in 9 ps and then to 100 K, and relaxed it. r²SCAN at 500 eV (PAW, Γ point, dipole correction) then relaxed it for up to 12 steps, towards 0.12 eV/Å. Atoms tagged 0 stayed where the potentials put them, and those tagged 2 moved as one body. The undoped stacks' and crystalline oxides' values were calculated beforehand in the DFT code, with the same PAW files. A threshold shift is the vacuum step of a blank, which is the same stack with a layer of HfO₂, less this stack's.", "check_against_measurements": "This method missed its check: for six elements, differences between mean shifts were 0.32 V off, where 0.25 was allowed and predicting no change gives 0.44. That supports a large change's direction, and not its size. The other quantities are unchecked. No measured shift was compared for Ga. No measured shift was compared for In.", "limits": "There is no silicon channel, gate metal or fixed charge, and the layer was put at the interface by hand. The potentials have no explicit long-range electrostatics. PET-MAD's energies favour large dipoles more than r²SCAN's do, so it probably exaggerates differences between layers. The slab's free faces can set its gap. The melt's height is fixed by an assumed volume for each oxide, which the added thickness mostly repeats.", "note": "This is one small glass. Its step scatters from glass to glass by 0.6 to 1.2 V, depending on the layer, so only the mean of many is a prediction. A state's shares are as the DFT code divides it among the atoms, and another division would give other shares.", "zero_of_the_shifts": "The blank only adds HfO₂ to HfO₂, which should shift nothing, yet its vacuum step lies 0.26 ± 0.05 V from that of the stack with no layer, for an unknown cause. So the zero of these shifts is unsure by about that much, and those from the blank were mostly more negative than the measured ones. This layer's mean shift is negative from the blank and positive from the stack with no layer, so the calculation doesn't show which way it moves a threshold.", "threshold_shift_of_all_cells_V": {"mean": -0.091, "standard_error": 0.069, "cells": 128, "mean_from_the_stack_with_no_layer": 0.173}, "r2SCAN": {"vacuum_step_hafnia_less_silica_eV": -1.935, "slab_gap_eV": 3.005, "highest_filled_state_shares": {"Si": 0.0, "O": 0.95, "Hf": 0.0, "Ga": 0.02, "In": 0.02}, "lowest_empty_state_shares": {"Si": 0.06, "O": 0.53, "Hf": 0.03, "Ga": 0.04, "In": 0.34}, "threshold_shift_V": 0.241, "largest_force_left_eV_per_angstrom": 0.065, "dopants": {"Ga": {"effective_coordination_number": 4.32, "oxygen_bond_angstrom": 1.902, "share_of_its_oxygens_on_Si": 0.56, "share_of_its_oxygens_on_Hf": 0.5}, "In": {"effective_coordination_number": 4.37, "oxygen_bond_angstrom": 2.107, "share_of_its_oxygens_on_Si": 0.58, "share_of_its_oxygens_on_Hf": 0.47}}, "Si_O_Si_bridges": 39, "oxygens_on_one_Si": 18, "O_O_bonds": 0}, "structure_from_the_learned_potentials": {"cell_angstrom": [10.5, 10.5, 29.0], "elements": "Si O O O O O Si O O O O O Si Si O Si O O O Si O O O Si O Si Si Si O O Si Si O Si Si Si O O O Si Si O Si O O Si O O O O O Si O Si O O O O Si O Si O Si O O O O O O O O O O O O O O O Hf Hf O O O O O Hf Hf Hf Hf O O O O O O O Hf O Hf Hf O Hf O Hf Hf O O O O O Hf O O O O O O Hf O O O Hf O O Hf Hf O Hf O O Hf O Hf Hf O Hf O O O O O O Hf Hf O O Ga Ga O O O Ga O O O O O Ga In O O In In In", "tags": "11011111001111111000010010000111011000100000100000101010101000101110011111122212122121211121221121222221222111211212211212111112221221221112221111111111111111111111", "positions_angstrom": [[1.667, 1.625, 14.024], [9.804, 4.779, 14.339], [5.498, 1.942, 7.914], [5.193, 7.787, 12.038], [1.088, 0.181, 14.609], [3.548, 8.132, 9.895], [2.584, 6.907, 9.52], [1.437, 4.972, 12.815], [8.62, 5.064, 6.814], [3.021, 6.167, 8.12], [5.32, 1.795, 12.206], [6.977, 5.319, 11.791], [4.906, 8.552, 10.665], [5.954, 3.175, 15.788], [7.121, 9.17, 16.142], [8.203, 8.898, 12.293], [8.195, 7.715, 11.224], [2.45, 4.68, 5.911], [6.457, 4.384, 8.143], [3.416, 8.642, 6.375], [3.221, 0.674, 7.554], [8.202, 5.817, 9.427], [1.993, 8.897, 7.171], [6.089, 3.212, 7.092], [9.725, 9.564, 12.475], [8.752, 9.887, 7.436], [2.376, 6.126, 6.606], [6.188, 8.374, 7.926], [5.011, 3.895, 6.088], [3.684, 1.844, 10.076], [2.898, 5.213, 12.193], [5.782, 0.212, 12.285], [9.232, 0.253, 6.137], [8.178, 6.08, 11.039], [10.472, 5.623, 13.112], [0.744, 7.982, 7.698], [3.233, 3.182, 7.907], [9.786, 8.64, 7.609], [1.094, 7.519, 9.233], [7.53, 5.58, 7.93], [8.826, 3.444, 6.715], [0.48, 1.343, 7.754], [0.002, 1.269, 6.195], [3.533, 9.895, 5.345], [2.681, 5.853, 10.737], [3.462, 3.5, 6.307], [7.404, 2.807, 6.244], [4.726, 8.61, 7.308], [8.807, 0.345, 8.756], [3.287, 2.171, 5.401], [9.597, 5.618, 11.758], [3.953, 1.818, 8.456], [5.412, 10.126, 13.748], [2.821, 0.724, 5.948], [3.774, 3.8, 11.969], [9.991, 2.781, 5.788], [7.303, 10.21, 11.874], [9.069, 2.975, 8.257], [8.207, 8.327, 15.242], [6.768, 6.92, 7.508], [9.789, 1.638, 8.814], [0.836, 6.633, 6.768], [3.8, 2.161, 11.677], [7.237, 9.408, 7.262], [4.796, 10.119, 11.131], [10.382, 1.818, 10.278], [6.739, 3.632, 17.164], [3.229, 7.18, 5.694], [1.272, 0.677, 5.434], [0.135, 7.054, 13.91], [6.954, 3.718, 14.569], [6.083, 8.464, 9.533], [8.898, 5.397, 20.006], [9.706, 6.573, 17.882], [0.911, 1.882, 19.403], [10.072, 5.345, 23.606], [2.014, 5.351, 23.645], [7.583, 3.602, 21.837], [8.944, 2.952, 14.419], [0.866, 0.095, 23.226], [8.173, 2.068, 12.914], [10.109, 3.594, 21.649], [2.016, 8.844, 23.645], [7.698, 8.321, 13.709], [4.816, 5.357, 23.587], [10.48, 10.436, 19.41], [3.447, 8.849, 22.111], [10.365, 3.605, 19.614], [0.163, 6.468, 16.008], [3.922, 7.229, 17.928], [4.818, 1.856, 23.589], [9.067, 8.809, 19.899], [10.108, 7.096, 21.649], [4.857, 7.101, 21.628], [6.202, 5.116, 19.368], [9.081, 3.633, 18.073], [8.7, 5.352, 22.133], [4.09, 9.054, 15.733], [8.699, 1.852, 22.133], [0.867, 7.097, 23.228], [7.585, 7.104, 21.838], [6.108, 0.105, 23.221], [4.816, 8.854, 23.585], [2.782, 8.751, 17.57], [0.868, 3.596, 23.228], [2.328, 0.097, 21.827], [4.856, 3.6, 21.632], [3.711, 1.813, 19.986], [6.245, 8.872, 19.813], [3.806, 5.396, 20.057], [6.109, 3.603, 23.22], [4.649, 4.062, 15.307], [6.211, 2.203, 19.438], [7.256, 5.354, 23.65], [3.762, 8.904, 19.964], [2.331, 3.6, 21.83], [10.072, 8.853, 23.605], [7.619, 8.973, 18.374], [8.903, 1.773, 19.943], [2.018, 1.846, 23.645], [9.108, 0.017, 17.931], [6.109, 7.104, 23.217], [6.574, 0.172, 18.128], [9.165, 1.718, 15.956], [5.083, 7.053, 19.487], [7.842, 5.354, 18.23], [1.109, 8.676, 19.177], [3.448, 1.849, 22.113], [7.259, 1.856, 23.655], [7.581, 0.106, 21.839], [4.745, 3.669, 19.5], [7.256, 8.856, 23.651], [3.447, 5.352, 22.113], [5.038, 0.093, 19.546], [2.328, 7.099, 21.826], [8.699, 8.855, 22.132], [1.519, 5.072, 16.172], [0.265, 2.269, 13.46], [5.806, 1.569, 15.864], [4.856, 0.102, 21.632], [10.076, 1.846, 23.602], [10.107, 0.093, 21.646], [0.102, 6.942, 19.621], [7.779, 1.885, 18.237], [2.303, 2.37, 15.31], [3.888, 5.914, 13.291], [2.932, 3.98, 16.055], [5.537, 10.24, 15.647], [3.849, 0.036, 17.886], [6.873, 7.129, 18.117], [3.54, 3.397, 17.757], [0.611, 8.959, 13.773], [1.137, 0.138, 17.475], [1.406, 7.929, 16.362], [9.649, 9.178, 15.284], [2.668, 1.529, 12.69], [8.508, 6.846, 15.756], [10.275, 0.231, 16.182], [3.979, 8.329, 13.693], [2.159, 8.635, 12.944], [1.016, 5.203, 19.56], [9.647, 1.123, 11.963], [5.669, 4.77, 13.209], [2.524, 1.632, 18.074]]}, "structure_after_r2SCAN": {"cell_angstrom": [10.5, 10.5, 29.0], "elements": "Si O O O O O Si O O O O O Si Si O Si O O O Si O O O Si O Si Si Si O O Si Si O Si Si Si O O O Si Si O Si O O Si O O O O O Si O Si O O O O Si O Si O Si O O O O O O O O O O O O O O O Hf Hf O O O O O Hf Hf Hf Hf O O O O O O O Hf O Hf Hf O Hf O Hf Hf O O O O O Hf O O O O O O Hf O O O Hf O O Hf Hf O Hf O O Hf O Hf Hf O Hf O O O O O O Hf Hf O O Ga Ga O O O Ga O O O O O Ga In O O In In In", "tags": "11011111001111111000010010000111011000100000100000101010101000101110011111122212122121211121221121222221222111211212211212111112221221221112221111111111111111111111", "positions_angstrom": [[1.717, 1.521, 13.914], [9.879, 4.668, 14.138], [5.498, 1.942, 7.914], [5.256, 7.692, 11.93], [1.135, 0.049, 14.389], [3.554, 8.144, 9.849], [2.585, 6.919, 9.5], [1.524, 4.762, 12.673], [8.62, 5.064, 6.814], [3.021, 6.167, 8.12], [5.429, 1.751, 12.125], [7.086, 5.321, 11.712], [4.919, 8.521, 10.612], [5.995, 3.073, 15.531], [7.217, 8.96, 15.847], [8.291, 8.836, 12.056], [8.344, 7.669, 10.982], [2.45, 4.68, 5.911], [6.457, 4.384, 8.143], [3.416, 8.642, 6.375], [3.221, 0.674, 7.554], [8.295, 5.744, 9.344], [1.993, 8.897, 7.171], [6.089, 3.212, 7.092], [9.815, 9.475, 12.273], [8.752, 9.887, 7.436], [2.376, 6.126, 6.606], [6.188, 8.374, 7.926], [5.011, 3.895, 6.088], [3.714, 1.799, 10.061], [2.971, 5.149, 12.102], [5.883, 0.166, 12.187], [9.232, 0.253, 6.137], [8.287, 6.032, 10.924], [10.575, 5.469, 12.908], [0.744, 7.982, 7.698], [3.233, 3.182, 7.907], [9.786, 8.64, 7.609], [1.092, 7.525, 9.235], [7.53, 5.58, 7.93], [8.826, 3.444, 6.715], [0.48, 1.343, 7.754], [0.002, 1.269, 6.195], [3.533, 9.895, 5.345], [2.72, 5.847, 10.692], [3.462, 3.5, 6.307], [7.404, 2.807, 6.244], [4.726, 8.61, 7.308], [8.807, 0.345, 8.756], [3.287, 2.171, 5.401], [9.714, 5.515, 11.562], [3.953, 1.818, 8.456], [5.55, 10.047, 13.631], [2.821, 0.724, 5.948], [3.919, 3.781, 11.869], [9.991, 2.781, 5.788], [7.388, 10.161, 11.699], [9.069, 2.975, 8.257], [8.28, 8.129, 14.937], [6.768, 6.92, 7.508], [9.789, 1.638, 8.814], [0.836, 6.633, 6.768], [3.908, 2.131, 11.635], [7.237, 9.408, 7.262], [4.833, 10.079, 11.092], [10.43, 1.852, 10.249], [6.709, 3.545, 16.933], [3.229, 7.18, 5.694], [1.272, 0.677, 5.434], [0.279, 6.921, 13.641], [7.038, 3.683, 14.393], [6.116, 8.464, 9.52], [9.004, 5.193, 19.617], [9.718, 6.503, 17.551], [0.988, 1.736, 18.98], [10.151, 5.151, 23.194], [2.094, 5.156, 23.234], [7.662, 3.408, 21.426], [8.986, 2.861, 14.273], [0.946, -0.099, 22.814], [8.229, 1.992, 12.773], [10.188, 3.4, 21.237], [2.095, 8.65, 23.234], [7.766, 8.178, 13.419], [4.895, 5.162, 23.175], [10.578, 10.262, 19.056], [3.526, 8.655, 21.699], [10.436, 3.444, 19.194], [0.235, 6.364, 15.726], [3.983, 6.984, 17.54], [4.897, 1.662, 23.177], [9.147, 8.618, 19.542], [10.188, 6.902, 21.238], [4.937, 6.907, 21.217], [6.325, 4.961, 19.098], [9.144, 3.479, 17.64], [8.779, 5.158, 21.722], [4.219, 8.895, 15.537], [8.778, 1.658, 21.721], [0.946, 6.903, 22.816], [7.664, 6.91, 21.426], [6.187, -0.09, 22.809], [4.896, 8.66, 23.173], [2.903, 8.587, 17.326], [0.947, 3.402, 22.816], [2.408, -0.098, 21.416], [4.936, 3.406, 21.221], [3.79, 1.642, 19.584], [6.311, 8.702, 19.431], [3.891, 5.193, 19.65], [6.188, 3.409, 22.809], [4.681, 3.904, 14.982], [6.294, 1.945, 19.051], [7.336, 5.16, 23.238], [3.817, 8.732, 19.498], [2.41, 3.406, 21.419], [10.151, 8.658, 23.193], [7.703, 8.743, 18.032], [8.984, 1.592, 19.523], [2.097, 1.652, 23.233], [9.194, -0.213, 17.585], [6.188, 6.91, 22.806], [6.659, -0.041, 17.698], [9.158, 1.51, 15.73], [5.157, 6.85, 19.086], [7.896, 5.189, 17.879], [1.195, 8.504, 18.88], [3.527, 1.655, 21.702], [7.338, 1.662, 23.244], [7.66, -0.088, 21.427], [4.879, 3.488, 19.108], [7.335, 8.661, 23.239], [3.526, 5.157, 21.701], [5.145, -0.035, 19.139], [2.407, 6.905, 21.414], [8.778, 8.661, 21.72], [1.57, 4.955, 15.888], [0.332, 2.189, 13.362], [5.932, 1.472, 15.63], [4.935, -0.092, 21.22], [10.155, 1.652, 23.19], [10.186, -0.102, 21.234], [0.198, 6.772, 19.253], [7.874, 1.68, 17.824], [2.314, 2.206, 15.268], [3.914, 5.879, 13.217], [2.997, 3.909, 15.801], [5.654, 10.115, 15.52], [3.96, -0.074, 17.492], [6.892, 6.933, 17.736], [3.658, 3.271, 17.427], [0.71, 8.82, 13.515], [1.218, -0.068, 17.169], [1.509, 7.783, 16.111], [9.737, 8.957, 15.01], [2.784, 1.519, 12.654], [8.556, 6.638, 15.416], [10.314, 0.021, 15.915], [4.052, 8.206, 13.562], [2.281, 8.595, 12.723], [1.092, 5.029, 19.108], [9.723, 1.027, 11.872], [5.731, 4.77, 13.06], [2.591, 1.494, 17.621]]}, "run_times": ["melt and quench of 2 cells with the learned potential PET-MAD, 64 runs (164 atoms): 2,065 to 4,685 s each on 4 vCPUs (AMD EPYC, Intel Xeon).", "r²SCAN relaxation, 128 runs (164 atoms): 97 to 764 s each on 16 vCPUs (AMD EPYC, Intel Xeon).", "HSE06 single point, 4 runs (164 atoms): 404 to 773 s each on 16 vCPUs (AMD EPYC, Intel Xeon)."]}